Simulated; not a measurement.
{"formula": "MnZrBr6", "space_group": "P-31c", "property": "refractive index and optical absorption", "method": {"name": "r²SCAN+U+rVV10 by independent particles, moved to HSE06's gap, without excitons, local fields, phonons or spin–orbit coupling", "program": "dft", "known_error": "We have no test on magnets, and in our tests on 54 other crystals with direct gaps over 1.2 eV, it missed the refractive index measured below the gap by 3% on average."}, "notes": ["In a magnet one shift for all transitions is crude, and those within an ion's own shell, which colour many such crystals, are missing. Local fields would lower the index and the absorption most for light polarised perpendicular to its layers. In our tests on four layered semiconductors, that index less the one within the layers was 0.2 to 0.6 too high, so a large birefringence may be half the real one, and a small one many times too small or of the wrong sign.", "The onsets share the error of HSE06's gap. We have no test on such magnets, and in our tests on 44 magnetic insulators of 3d metals HSE06 missed the measured gap by 0.7 eV on average.", "The remaining notes are on the crystal's structure and ground state.", "In our tests on five chlorides and bromides, the gap in r²SCAN with a U was up to 1.5 eV too narrow.", "r²SCAN+U+rVV10 can choose the wrong magnetic order, or give one to a crystal that really has none."], "structure": {"cell": {"a": 6.669, "c": 12.454}, "sites": [["Mn", "2a", 0, 0, 0.25], ["Zr", "2c", "1/3", "2/3", 0.25], ["Br", "12i", 0.0175, 0.3394, 0.1272]], "relaxed_in": "r²SCAN+U+rVV10 (U = 1.7 eV on Mn)", "starting_structure": "a calculated one, made by putting other elements into a structure from the Materials Project or the Crystallography Open Database and relaxing it with the learned potential PET-OMat"}, "values": {"refractive_index_at_long_wavelengths": 2.05, "electronic_permittivity": 4.21, "refractive_index_at_589_nm": 2.15, "refractive_index_at_589_nm_by_polarisation": {"across c": 2.16, "along c": 2.12}, "birefringence_at_long_wavelengths": 0.034, "birefringence_at_589_nm": 0.043, "abbe_number": 14, "onset_of_direct_absorption_at_1_per_μm_eV": 3.42, "onset_above_band_gap_eV": 0.03, "onset_of_direct_absorption_at_10_per_μm_eV": 3.48, "direct_absorption_at_589_nm_per_μm": 0, "efficiency_of_an_ideal_solar_cell_0.5_μm_thick_by_direct_absorption_percent": 1.6}, "ground_state": {"method": "r²SCAN+U+rVV10", "program": "dft", "energy_above_hull_meV_per_atom": 0, "magnetic_order": "antiferromagnetic"}, "notes_on_the_results": {"notes": ["Every transition is moved up by 0.75 eV, which makes the least direct gap 3.42 eV, as in HSE06. The band gap in HSE06 is 3.38 eV, and without phonons nothing is absorbed between the two.", "The transition across r²SCAN+U+rVV10's least direct gap, at Γ, is weak: its Kane energy 2|p|²/m is 0.30 eV, as a mean over polarisations (0.46 across c and 0.00 along c). That is summed over the 2 transitions within about 0.03 eV of the lowest. The first transition at that point whose mean Kane energy is 1 eV or more lies 0.78 eV higher. But absorption is strong just above that gap, so the transition across the least direct gap doesn't describe the edge.", "The polarisations' onsets lie close together: their spread, from where one reaches 1 per μm to where all do, is 0.04 eV.", "Up to 10 eV, the mean ε₂, smoothed by 0.1 eV, has 5 peaks, of which the lowest in energy and the most prominent are 1.2 at 3.6 eV, 5.0 at 4.3 eV, 5.4 at 6.6 eV and 4.6 at 7.7 eV."]}, "run_times": {"this_property": ["HSE06 single point with band energies (16 atoms, 18 k-points, bands at 4 k-points, spin-polarised): 47 s on 16 vCPUs (AMD EPYC).", "r²SCAN+U+rVV10 single point with independent-particle optics (16 atoms, 108 k-points, 173 bands, k·p interpolation between the k-points, spin-polarised): 2.4 min on 16 vCPUs (Intel Xeon).", "r²SCAN+U+rVV10 single point with independent-particle optics (16 atoms, 108 k-points, 1 k-point for the optics, 56 empty bands, spin-polarised): 34 s on 16 vCPUs (AMD EPYC).", "Together these used 61 vCPU-minutes."]}}